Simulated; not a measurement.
{"formula": "Ba4GeAs4", "space_group": "P-43n", "property": "band gap", "method": {"name": "HSE06, without phonons or spin–orbit coupling, but for the values that name the coupling", "program": "dft", "known_error": "In our tests on 150 semiconductors to which it gave 1 to 4 eV, HSE06 missed the measured gap by 0.3 eV on average, and was up to about 1 eV too narrow in ionic ones."}, "notes": ["In our tests on 16 gaps under 4 eV, HSE06 with the coupling was 0.2 eV narrower than measured on average, and it can be 1 eV narrower in an ionic crystal."], "structure": {"cell": {"a": 13.398}, "sites": [["Ba", "8e", 0.1437, 0.1437, 0.1437], ["Ba", "24i", 0.0969, 0.3563, 0.8685], ["Ge", "2a", 0, 0, 0], ["Ge", "6c", 0.25, 0.5, 0], ["As", "8e", 0.3936, 0.3936, 0.3936], ["As", "24i", 0.1053, 0.3507, 0.6145]], "relaxed_in": "r²SCAN+rVV10", "starting_structure": "a measured one from the Crystallography Open Database"}, "values": {"band_gap_eV": 1.47, "gap_type": "direct", "valence_top_at": "Γ", "conduction_bottom_at": "Γ", "least_direct_gap_eV": 1.47, "band_gap_with_spin_orbit_eV": 1.38}, "ground_state": {"method": "r²SCAN+rVV10", "program": "dft", "energy_above_hull_meV_per_atom": 0, "band_gap_eV": 1.12, "magnetic_order": "none"}, "notes_on_the_results": {"notes": ["The gap with spin–orbit coupling is HSE06's, less the 0.09 eV that the coupling takes from the gap in r²SCAN on this structure."]}, "run_times": {"this_property": ["HSE06 single point with band energies (72 atoms, 4 k-points, bands at 2 k-points): 1.9 min on 32 vCPUs (AMD EPYC).", "r²SCAN single point (72 atoms, 4 k-points): 42 s on 4 vCPUs (AMD EPYC).", "r²SCAN single point (72 atoms, 3×3×3 k-mesh): 37 s on 16 vCPUs (AMD EPYC).", "r²SCAN single point with band energies, 5 runs (72 atoms, 4 k-points): from 61 s (bands at 9 k-points) to 2.7 min (bands at 18 k-points) on 16 vCPUs (AMD EPYC), summing to 8.6 min.", "r²SCAN+SOC single point with band energies (72 atoms, 4 k-points, with a search for the band edges over many further k-points): 30 min on 16 vCPUs (AMD EPYC).", "Together these used 12 vCPU-hours.", "Of these, the runs added for a study of the band edges with spin–orbit coupling (methods run: r²SCAN, r²SCAN+SOC) used 11 vCPU-hours.", "A calculation may also rest on runs that weren't added for it."]}}